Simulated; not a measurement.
{"formula": "Ba2PtIn", "space_group": "Cm", "property": "orbital make-up of the electronic states", "method": {"name": "r²SCAN+rVV10, with Löwdin's projections of the states", "program": "our DFT code", "known_error": "In our tests on 61 crystals, our DFT code and VASP agreed within 0.05 eV on a centre and 1 point on a share nine times in ten, but another choice of orbitals often changes a share by 10 to 60% of itself, and typically moves a centre by 0.1 eV, or by 0.3 for an early metal's d and 0.7 for a metal's p."}, "notes": ["Our DFT code projects the states on free atoms' orbitals, made orthogonal by Löwdin's method, and our own script averages over energy, so counts and shares are approximate.", "A shell's centre is the mean energy of the middle 80% of its filled states, over all its element's atoms, and its marks are the means around their 10% and 90% points. Its count includes its share of the bonds, so a formally empty shell has one too.", "Energies are from the Fermi level, and states are counted down to −12 eV, or −17 for Ba 5p, In 5s and In 5p. A shell may have gaps between its marks, so its centre is a mean and needn't be a level. Weight in a distant band can pull a mark far out, and the centre too.", "Densities of states are of both spins, and are converged to about 5%, except beside narrow peaks and in dips. Those at the Fermi level are averaged over about 0.1 eV, so beside a steep edge they take in its tail.", "The rest of the states lies in shells that aren't named, such as most elements' outer s, or in no orbital, as between the atoms. Most metals' empty p shells aren't projected on, so their neighbours' counts and shares take in part of that weight.", "The empty d shell of Ba is projected on for the shares, and not for the counts.", "The d shell of Ba is wide enough to take in part of the neighbours' states, so its weight at the Fermi level can be too high.", "These states are calculated without spin–orbit coupling, which would split Ba 5p, In 5p and Pt 5d."], "structure": {"cell": {"a": 8.738, "b": 4.422, "c": 8.794, "beta": 106.59}, "sites": [["Ba", "2a", 0, 0, 0], ["Ba", "2a", 0.1471, 0, 0.507], ["Pt", "2a", 0.447, 0, 0.2532], ["In", "2a", 0.7617, 0, 0.2534]], "relaxed_in": "r²SCAN+rVV10", "starting_structure": "a calculated one from the Alexandria database"}, "values": {"filled_shells": {"Ba 5p": {"electrons_per_atom": 6.0, "centre_eV": -14.17, "lower_mark_eV": -14.5, "upper_mark_eV": -14.0}, "Pt 5d": {"electrons_per_atom": 9.3, "centre_eV": -2.95, "lower_mark_eV": -3.7, "upper_mark_eV": -2.2}, "In 5s": {"electrons_per_atom": 1.6, "centre_eV": -5.52, "lower_mark_eV": -6.9, "upper_mark_eV": -1.5}, "In 5p": {"electrons_per_atom": 2.6, "centre_eV": -2.06, "lower_mark_eV": -6.4, "upper_mark_eV": -0.2}}, "states_at_the_fermi_level_per_eV_per_atom": 0.85, "mean_states_per_eV_per_atom_in_ranges_from_the_fermi_level": {"−1.5 to 0 eV": 0.56, "−0.3 to 0 eV": 0.91, "0 to 0.3 eV": 0.67, "0 to 1.5 eV": 1.01}, "shares_at_the_fermi_level_percent": {"Ba 5d": 48, "In 5p": 27, "Pt 5d": 8, "In 5s": 2, "the rest": 15}, "states_at_the_fermi_level_per_eV_per_atom_of_its_element": {"Ba 5d": 0.81, "Pt 5d": 0.28, "In 5s": 0.063, "In 5p": 0.93}}, "ground_state": {"method": "r²SCAN+rVV10", "program": "our DFT code", "energy_above_hull_meV_per_atom": 106, "magnetic_order": "none"}, "notes_on_the_results": {"notes": ["Within 1.5 eV of the Fermi level the density of states, per eV and atom and averaged over about 0.1 eV, is highest (1.51) at +1.20 eV. Within 1.5 eV of the Fermi level it is lowest (0.25) at −1.15 eV."]}, "run_times": {"this_property": ["Our DFT code, r²SCAN+rVV10 single point with density of states, 2 runs (4 atoms, 405 k-points, 2,312-point k-mesh for the density of states): 38 to 46 s each on 16 vCPUs (AMD EPYC).", "Of these, the runs added for the analysis of the shells (methods run: r²SCAN+rVV10) used 10 vCPU-minutes.", "Of these, the runs added for the analysis of the Fermi level (methods run: r²SCAN+rVV10) used 12 vCPU-minutes.", "A calculation may also rest on runs that weren't added for it."]}}